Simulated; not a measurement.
{"formula": "KSrZnF6", "space_group": "Imma", "property": "relaxed structure and formation energy", "method": {"name": "r²SCAN", "program": "dft", "known_error": "On oxides and halides in our tests, it missed measured formation enthalpies by 0.07 eV per atom and volumes by 1% on average. Its competing phases and elements may have used any of our builds. Put on one zero, their energies agreed within 0.13 meV per atom in nine of ten, but about one magnetic run in fifty ended in another state."}, "notes": ["A learned potential took the relaxation's first steps, and DFT finished it. No distortion of lower symmetry was looked for, except any that an order of spins or orbitals brings, so the crystal may be unstable against one.", "The hull is built from a list of measured and predicted phases of these elements, in the same method. Most of those were relaxed by a learned potential and then loosely by DFT, which in a few left the potential's cell as it was.", "A label such as F1 counts that element's sites, in the structure's order.", "The formation energy is relative to bcc K, fcc Sr (ferromagnetic in r²SCAN, unlike the real metal; the moments lower that metal by about 8 meV per Sr atom), hcp Zn and F₂ molecules.", "Our list of phases has no other structure of this formula, so none was compared.", "r²SCAN can choose the wrong magnetic order, or give one to a crystal that really has none."], "caution": "Some of these results are doubtful; see the notes after them.", "values": {"formation_energy_eV_per_atom": -2.958, "energy_above_hull_meV_per_atom": 40, "cohesive_energy_eV_per_atom": 4.0, "band_gap_eV": 0.62, "gap_is_direct": false, "least_direct_gap_eV": 0.68, "density_g_per_cm3": 3.57, "volume_Å3_per_atom": 15.8, "magnetic_order": "antiferromagnetic", "kind_of_order_is_decided_in_this_method": true, "net_moment_μB_per_formula_unit": 0.0, "dimensions_of_bonding": 3, "is_polar": false, "nearest_neighbours_Å": {"Zn–F": 1.87, "Sr–F": 2.37, "K–F": 2.61}, "neighbours": {"K": "9 F (1 at 2.61, 4 at 2.85 and 4 at 3.00 Å)", "Sr": "8 F (2 at 2.37, 2 at 2.53 and 4 at 2.59 Å) [distorted SrF₈ hexagonal bipyramid]", "Zn": "6 F (4 at 1.87 and 2 at 2.06 Å) [ZnF₆ octahedron, uneven bonds, angles 85 to 95°]", "F1": "2 Zn at 2.06 Å (136° apart) and 2 Sr at 2.53 Å", "F2": "2 Sr at 2.37 Å (109° apart) and 1 K at 2.61 Å", "F3": "1 Zn at 1.87 Å, 1 Sr at 2.59 Å and 2 K at 2.85 and 3.00 Å"}, "shortest_distances_of_other_pairs_Å": {"Sr–Zn": 3.63, "K–Zn": 3.78, "Zn–Zn": 3.82, "Sr–Sr": 3.86}, "lowest_mixture_of_other_formulas": [{"formula": "K4Zn3F12", "space_group": "I4_1/amd", "share_of_atoms": 0.384, "formation_energy_eV_per_atom": -2.581, "structure_is_by_analogy": true}, {"formula": "SrF2", "space_group": "Fm-3m", "share_of_atoms": 0.333, "formation_energy_eV_per_atom": -4.24, "structure_is_from": "the Materials Project"}, {"formula": "K3Zn5F15", "space_group": "P4/mbm", "share_of_atoms": 0.232, "formation_energy_eV_per_atom": -2.546, "structure_is_by_analogy": true}, {"formula": "F2", "space_group": "C2/c", "share_of_atoms": 0.051, "formation_energy_eV_per_atom": -0.048, "structure_is_from": "the Materials Project"}], "energy_above_that_mixture_meV_per_atom": 40}, "structure": {"cell": {"a": 7.638, "b": 7.721, "c": 9.646}, "sites": [["K", "4e", 0, 0.25, 0.5879], ["Sr", "4a", 0, 0, 0], ["Zn", "4c", 0.25, 0.25, 0.25], ["F", "4e", 0, 0.25, 0.1695], ["F", "4e", 0, 0.25, 0.8579], ["F", "16j", 0.2053, 0.0793, 0.383]], "relaxed_in": "r²SCAN", "before_relaxation": {"source": "a calculated one from the Alexandria database", "space_group": "Imma", "cell": {"a": 7.766, "b": 7.832, "c": 9.854}, "sites": [["K", "4e", 0, 0.25, 0.5908], ["Sr", "4a", 0, 0, 0], ["Zn", "4c", 0.25, 0.25, 0.25], ["F", "4e", 0, 0.25, 0.1718], ["F", "4e", 0, 0.25, 0.8609], ["F", "16j", 0.2086, 0.0759, 0.3848]]}}, "notes_on_the_results": {"notes": ["Through its 8 F, Sr shares edges with 2 Sr and 4 Zn. Through its 6 F, Zn shares edges with 4 Sr, and corners with 2 Zn (Zn–F–Zn 136°). That count leaves out K.", "The band gap is indirect, from Γ to the zone-boundary point k = (0.5, 0, 0.5). The least direct gap lies at the zone-boundary point k = (0, 0.5, 0.5). Here k is in the reciprocal axes of the conventional cell.", "Where a spin is spread over several atoms, as here, the gap in r²SCAN was typically about half of HSE06's in our tests."]}, "run_times": {"relaxation_and_ground_state": ["The learned potential PET-MAD, first guess at the structure, which DFT may not use (18 atoms): 15 s on 4 vCPUs (Intel Xeon).", "r²SCAN single point, 2 runs (18 atoms): 14 s (108 k-points, light settings) and 26 s (45 k-points, spin-polarised) on 4 vCPUs (Intel Xeon).", "r²SCAN single point, 11 runs (spin-polarised): from 11 s (18 atoms, 108 k-points, light settings) to 39 s (72 atoms, 32 k-points, light settings) on 16 vCPUs (Intel Xeon), summing to 4.3 min.", "r²SCAN relaxation, 2 runs (18 atoms, 5×5×5 k-mesh, spin-polarised): 36 s (7 steps) and 43 s (4 steps) on 16 vCPUs (Intel Xeon).", "r²SCAN single point with band energies, 2 runs (18 atoms, 5×5×5 k-mesh, spin-polarised): 44 s (bands at 135 k-points) and 50 s (bands at 67 k-points) on 16 vCPUs (Intel Xeon).", "Together these used 2.0 vCPU-hours."]}}